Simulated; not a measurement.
{"formula": "Ag2PdIrF8", "space_group": "P-1", "property": "magnetic ground state among collinear orders", "method": {"name": "r²SCAN", "program": "The DFT code, and the DFT code for spin–orbit coupling, in r²SCAN's locally collinear form", "known_error": "On insulators without a U in our tests, it told rightly whether a magnet has a net moment or is an antiferromagnet in 124 of 135, missed measured ordered moments by 0.4 μB on average, and gave an order to 9 of 22 that really have none. Its competing phases and elements may have used one too. Put on one zero, their energies agreed within 0.13 meV per atom in nine of ten, but about one magnetic run in fifty ended in another state."}, "notes": ["The moments are spins alone, and a site's is that within a sphere whose radius is about 0.4 of its atom's shortest bond. That holds only a third to three quarters of a 4d or 5d ion's spin.", "A label such as F2 counts that element's sites, in the structure's order.", "The values with spin–orbit coupling rest on a further run, with no atom moved and the spins started along c. All the others leave it out.", "The magnetic orders were compared without spin–orbit coupling, which is strong on Ir, and can change which is lowest."], "caution": "Some of these results are doubtful; see the notes after them.", "values": {"magnetic_order": "antiferromagnetic", "kind_of_order_is_decided_in_this_method": false, "net_moment_μB_per_formula_unit": 0.0, "site_moments_μB": {"Ir": [0.46, -0.46], "F2": [0.06, -0.06], "F4": [0.06, -0.06]}, "with_spin_orbit": {"sizes_of_spin_moments_μB": {"Ir": 0.23}}, "without_it_on_the_same_k_points": {"sizes_of_spin_moments_μB": {"Ir": 0.47}}, "list_of_orders": [{"order": "the ground state's order (spins opposed in all of the Ir–Ir pairs at 4.81 Å, all at 5.21 Å and all at 7.08 Å)", "energy_meV_per_magnetic_atom": -0.8}, {"order": "spins opposed in all of the Ir–Ir pairs at 4.81 Å, all at 5.21 Å and none at 7.08 Å", "energy_meV_per_magnetic_atom": -0.8}, {"order": "spins opposed in all of the Ir–Ir pairs at 4.81 Å, none at 5.21 Å and none at 7.08 Å", "energy_meV_per_magnetic_atom": 0.0}, {"order": "parallel spins", "energy_meV_per_magnetic_atom": 0}]}, "structure": {"cell": {"a": 4.808, "b": 5.207, "c": 7.083, "alpha": 86.31, "beta": 89.76, "gamma": 86.41}, "sites": [["Ag", "2i", 0.4461, 0.5127, 0.7468], ["Pd", "1a", 0, 0, 0], ["Ir", "1b", 0, 0, 0.5], ["F", "2i", 0.1346, 0.1339, 0.7393], ["F", "2i", 0.1124, 0.291, 0.3424], ["F", "2i", 0.3071, 0.7342, 1.0094], ["F", "2i", 0.3451, 0.7976, 0.4657]], "relaxed_in": "r²SCAN", "starting_structure": "a calculated one from the Alexandria database"}, "ground_state": {"method": "r²SCAN", "program": "The DFT code, and the DFT code for spin–orbit coupling, in r²SCAN's locally collinear form", "energy_above_hull_meV_per_atom": 25}, "notes_on_the_results": {"notes": ["By their coarse meshes of k-points, the list's energies can be several meV off.", "The lowest orders that were compared lie within 1 meV per magnetic atom of each other, so in this method the crystal would order only below about 10 K, if at all, unless other pairs of spins couple more strongly.", "The magnetic order is undecided, since the lowest states are too close to rank with confidence. One of them has a net moment of 1.0 μB per formula unit, and the values are for another. Spins are opposed in all of the Ir–Ir pairs at 4.81 Å and in all at 5.21 Å. The spins form alternating (111) layers, 3.3 Å apart.", "This is the lowest state found from nine collinear starts. The list's distances and energies, per Ir, are from rougher runs with fewer k-points, on the structure relaxed from parallel spins. With the full k-points, and relaxed only where that promised a gain, this state lies 0.8 meV per Ir below parallel spins. Relaxing this order promised next to no gain, so its structure is the one to which the parallel start relaxed. The gap depends on the order: in r²SCAN and on the same k-points, another state, with a net moment of 1.0 μB per formula unit, has a gap that is 0.13 eV narrower. The list leaves out further states, from 0.0 up.", "Without a U, the gap in r²SCAN of a compound with moments on an open d shell can be several times too narrow.", "The two runs' gaps are 0.43 eV with the coupling and 0.41 eV without it. The gap with the coupling is given as it stands, so its difference from the ground state's own gap includes the change of PAW data. The spins' common axis was held where it started, and another may be lower in energy.", "With spin–orbit coupling, Ir's spin density can point many ways within each atom, and r²SCAN has no unique form for that. The run with it takes the locally collinear form, which follows the spin's direction at each point. The gap and Ir's spin can depend strongly on that choice, and on the code. The projected form, which is the DFT code's default and takes only the spin along one axis, tends to give narrower gaps, and the multicollinear form wider ones. None is known to be the most accurate.", "The integral of the spin density's size, whatever its direction, is 1.03 μB per formula unit with the coupling and 1.05 without it."]}}